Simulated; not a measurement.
{"formula": "C12H16Cl2CuN4O2", "space_group": "P-1", "property": "magnetic ground state among collinear orders", "method": {"name": "r²SCAN+rVV10", "program": "dft", "known_error": "On insulators without a U in our tests, it told rightly whether a magnet has a net moment or is an antiferromagnet in 124 of 135, missed measured ordered moments by 0.4 μB on average, and gave an order to 9 of 22 that really have none. Its competing phases and elements may have used any of our builds. Put on one zero, their energies agreed within 0.13 meV per atom in nine of ten, but about one magnetic run in fifty ended in another state."}, "notes": ["The moments are spins alone, and a site's is that within a sphere whose radius is about 0.4 of its atom's shortest bond.", "A label such as N1 counts that element's sites, in the structure's order.", "r²SCAN binds monovalent Cu in halides too weakly against divalent Cu and the metal, by 0.3 to 0.5 eV for each Cu atom in our tests against measurement. So it makes the real CuCl, CuBr and CuI unstable, and halides with less Cu too stable.", "Without a U, the gap in r²SCAN+rVV10 of a compound with moments on an open d shell can be several times too narrow."], "caution": "Some of these results are doubtful; see the notes after them.", "structure": {"cell": {"a": 3.726, "b": 7.878, "c": 12.184, "alpha": 89.2, "beta": 85.2, "gamma": 86.1}, "sites": [["N", "2i", 0.0066, 0.1667, 0.8741], ["N", "2i", 0.0591, 0.6016, 0.2979], ["H", "2i", 0.0926, 0.5771, 0.8102], ["H", "2i", 0.0798, 0.6266, 0.5101], ["H", "2i", 0.1389, 1.015, 0.2315], ["H", "2i", 0.1504, 0.3671, 0.966], ["H", "2i", 0.2131, 0.8755, 0.6193], ["H", "2i", 0.3459, 0.1281, 0.4456], ["H", "2i", 0.5247, 0.7017, 0.6428], ["H", "2i", 0.4736, 0.3879, 0.5527], ["Cu", "1a", 0, 0, 0], ["C", "2i", 0.0392, 0.4447, 0.8001], ["C", "2i", 0.0717, 0.331, 0.8867], ["C", "2i", 0.0835, 0.8831, 0.2225], ["C", "2i", 0.1181, 0.7641, 0.3086], ["C", "2i", 0.3131, 0.699, 0.4856], ["C", "2i", 0.4337, 0.793, 0.581], ["O", "2i", 0.2177, 0.8237, 0.4026], ["Cl", "2i", 0.4279, 0.8233, 0.905]], "relaxed_in": "r²SCAN+rVV10", "starting_structure": "a measured one from the Crystallography Open Database"}, "values": {"magnetic_order": "antiferromagnetic", "kind_of_order_is_decided_in_this_method": true, "net_moment_μB_per_formula_unit": 0.0, "site_moments_μB": {"N1": [0.05, -0.05], "Cu": [0.6, -0.6], "Cl": [0.09, -0.09]}, "list_of_orders": [{"order": "the ground state's order (spins opposed in all of the Cu–Cu pairs at 3.73 Å, none at 7.88 Å and all at 12.18 Å)", "energy_meV_per_magnetic_atom": -4.2}, {"order": "spins opposed in all of the Cu–Cu pairs at 3.73 Å, none at 7.88 Å and none at 12.18 Å", "energy_meV_per_magnetic_atom": -4.2}, {"order": "spins opposed in all of the Cu–Cu pairs at 3.73 Å, all at 7.88 Å and all at 12.18 Å", "energy_meV_per_magnetic_atom": -4.2}, {"order": "spins opposed in all of the Cu–Cu pairs at 3.73 Å, all at 7.88 Å and none at 12.18 Å", "energy_meV_per_magnetic_atom": -4.2}, {"order": "parallel spins", "energy_meV_per_magnetic_atom": 0}]}, "ground_state": {"method": "r²SCAN+rVV10", "program": "dft", "energy_above_hull_meV_per_atom": 253}, "notes_on_the_results": {"notes": ["By their coarse meshes of k-points, the list's energies can be several meV off.", "Spins are opposed in all of the Cu–Cu pairs at 3.73 Å. The spins form alternating (101) layers, 3.6 Å apart.", "This is the lowest state found from ten collinear starts. The list's distances and energies, per Cu, are from rougher runs with fewer k-points, on the structure relaxed from parallel spins. With the full k-points, and relaxed only where that promised a gain, this state lies 4.2 meV per Cu below parallel spins. Relaxing this order promised next to no gain, so its structure is the one to which the parallel start relaxed. The list leaves out further states, from −2.1 up."]}}